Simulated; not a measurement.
{"formula": "Zr2CSe", "space_group": "R-3m", "property": "electric field gradients and quadrupole couplings", "method": {"name": "r²SCAN", "program": "dft", "known_error": "In our tests on 74 crystals, 83 quadrupole couplings of various elements lay typically 10% from the measured ones, and within 25% four times in five, though small ones can be far off."}, "notes": ["The gradients are for atoms at rest. Vzz is the tensor's principal value of largest size. A coupling is the size of eQVzz/h, for the isotope's tabulated quadrupole moment Q (Stone, IAEA, INDC(NDS)-0833, 2021)."], "caution": "Some of these results are doubtful; see the notes after them.", "values": {"sites": {"Zr": {"Vzz_1e21_V_per_m2": 2.53, "asymmetry": 0.0, "Vzz_axis": "along c", "isotope": "91Zr", "quadrupole_coupling_size_MHz": 10.7, "highest_NQR_line_MHz": 3.22}, "C": {"Vzz_1e21_V_per_m2": 0.25, "asymmetry": 0.0}, "Se": {"Vzz_1e21_V_per_m2": 7.14, "asymmetry": 0.0}}}, "structure": {"cell": {"a": 3.498, "c": 18.897}, "sites": [["Zr", "6c", 0, 0, 0.271], ["C", "3a", 0, 0, 0], ["Se", "3b", 0, 0, 0.5]], "relaxed_in": "r²SCAN", "starting_structure": "a calculated one from the Alexandria database"}, "ground_state": {"method": "r²SCAN", "program": "dft", "energy_above_hull_meV_per_atom": 71, "magnetic_order": "none"}, "notes_on_the_results": {"notes": ["At C and Se, a coarser mesh of k-points may change the gradient by up to a quarter, or by 0.04 × 10²¹ V/m² where it is small.", "The remaining notes are on the crystal's structure and ground state.", "The crystal lies 71 meV per atom above another structure of this formula, one built by analogy with a form of Zr₂CS, in space group P6_3/mmc."]}, "run_times": {"this_property": ["r²SCAN single point with electric field gradients (4 atoms, 16,384 k-points): 19 s on 16 vCPUs (Intel Xeon).", "r²SCAN single point with electric field gradients (4 atoms, 6,250 k-points): 20 s on 4 vCPUs (Intel Xeon).", "Together these used 6.4 vCPU-minutes."]}}